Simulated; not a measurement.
{"formula": "C11H4O3S2", "space_group": "P2_1", "property": "relaxed structure and formation energy", "method": {"name": "r²SCAN+rVV10", "program": "dft", "known_error": "On molecular and organic crystals with hydrogen in our tests, none with a Hubbard U, it put 14 formation energies 0.1 eV per atom below their measured enthalpies, and made volumes 5% too small, on average. Its competing phases and elements may have used any of our builds. Put on one zero, their energies agreed within 0.13 meV per atom in nine of ten, but about one magnetic run in fifty ended in another state."}, "notes": ["The hull is built from a list of measured and predicted phases of these elements, in the same method. Most of those were relaxed by a learned potential and then loosely by DFT, which in a few left the potential's cell as it was.", "The formation energy leaves out zero-point energy, which matters with so much hydrogen.", "The cohesive energy is relative to free atoms, and not to free molecules.", "An organic compound can lie far above the hull and still keep, since its bonds change only over high barriers.", "The groups are judged by their atoms' distances, and leave out bonds to metals.", "A label such as C1 counts that element's sites, in the structure's order.", "The formation energy is relative to graphite, H₂ molecules, O₂ molecules and orthorhombic S₈.", "Our list of phases has no other structure of this formula, so none was compared."], "caution": "Some of these results are doubtful; see the notes after them.", "structure": {"cell": {"a": 3.671, "b": 10.404, "c": 12.287, "beta": 97.96}, "sites": [["C", "2a", 0.0162, 0, 0.1633], ["C", "2a", 0.106, 0.8667, 0.1845], ["C", "2a", 0.1637, 0.653, 0.2681], ["C", "2a", 0.2087, 0.5228, 0.3097], ["C", "2a", 0.2312, 0.778, 0.1138], ["C", "2a", 0.262, 0.6565, 0.1617], ["C", "2a", 0.3037, 0.2983, 0.3651], ["C", "2a", 0.3039, 0.1786, 0.4232], ["C", "2a", 0.3371, 0.4459, 0.2292], ["C", "2a", 0.3826, 0.526, 0.1323], ["C", "2a", 0.3935, 0.3181, 0.2603], ["H", "2a", 0.0977, 0.0386, 0.0868], ["H", "2a", 0.2924, 0.8036, 0.0328], ["H", "2a", 0.4268, 0.0968, 0.3841], ["H", "2a", 0.4964, 0.2422, 0.2125], ["O", "2a", 0.1412, 0.5667, 0.7752], ["O", "2a", 0.1765, 0.1659, 0.5099], ["O", "2a", 0.499, 0.9929, 0.9512], ["S", "2a", 0.0348, 0.7995, 0.3095], ["S", "2a", 0.1542, 0.4379, 0.4237]], "relaxed_in": "r²SCAN+rVV10", "before_relaxation": {"source": "a measured one from the Crystallography Open Database", "space_group": "P2_1", "cell": {"a": 3.735, "b": 10.508, "c": 12.512, "beta": 96.37}, "sites": [["C", "2a", 0.0122, 0, 0.1643], ["C", "2a", 0.104, 0.8675, 0.1854], ["C", "2a", 0.1679, 0.6567, 0.2664], ["C", "2a", 0.2188, 0.5263, 0.3078], ["C", "2a", 0.2344, 0.7822, 0.1159], ["C", "2a", 0.2678, 0.6602, 0.1631], ["C", "2a", 0.3106, 0.3053, 0.3627], ["C", "2a", 0.3125, 0.1853, 0.4212], ["C", "2a", 0.347, 0.4518, 0.2292], ["C", "2a", 0.3922, 0.5313, 0.1338], ["C", "2a", 0.4036, 0.324, 0.2604], ["H", "2a", 0.0724, 0.0369, 0.0993], ["H", "2a", 0.2935, 0.8025, 0.046], ["H", "2a", 0.4168, 0.1132, 0.3909], ["H", "2a", 0.4931, 0.2598, 0.217], ["O", "2a", 0.1379, 0.5664, 0.7744], ["O", "2a", 0.1892, 0.172, 0.506], ["O", "2a", 0.4913, 0.9988, 0.9492], ["S", "2a", 0.0313, 0.8006, 0.3081], ["S", "2a", 0.1569, 0.4425, 0.4204]]}}, "values": {"formation_energy_eV_per_atom": -0.097, "energy_above_hull_meV_per_atom": 327, "cohesive_energy_eV_per_atom": 5.54, "band_gap_eV": 1.25, "gap_is_direct": true, "least_direct_gap_eV": 1.25, "density_g_per_cm3": 1.77, "volume_Å3_per_atom": 11.62, "magnetic_order": "none", "covalent_groups_of_non_metals_per_formula_unit": {"C11H4O3S2": 1}, "dimensions_of_bonding": 0, "is_polar": true, "nearest_neighbours_Å": {"C–H": 1.08, "C–O": 1.22, "C–C": 1.39, "C–S": 1.69}, "neighbours": {"C1 and C8": "1 H at 1.10 Å, 1 O at 1.23 Å and 1 C at 1.44 Å (O–C–C 123°)", "C2, C3, C4 and C7": "2 C at 1.39 to 1.45 Å (109 to 128° apart) and 1 S at 1.69 to 1.74 Å", "C5 and C11": "1 H at 1.08 Å and 2 C at 1.39 Å (C–C–C 111°)", "C6 and C9": "3 C at 1.39 to 1.49 Å", "C10": "1 O at 1.22 Å and 2 C at 1.48 and 1.49 Å", "H1, H2, H3 and H4": "1 C at 1.08 to 1.10 Å", "O1, O2 and O3": "1 C at 1.22 to 1.23 Å", "S1 and S2": "2 C at 1.69 to 1.74 Å (91° apart)"}, "lowest_mixture_of_other_formulas": [{"formula": "C", "share_of_atoms": 0.525}, {"formula": "H2O", "space_group": "R-3", "share_of_atoms": 0.3, "formation_energy_eV_per_atom": -1.067, "structure_is_from": "the Materials Project"}, {"formula": "S", "share_of_atoms": 0.1}, {"formula": "CO2", "space_group": "Pa-3", "share_of_atoms": 0.075, "formation_energy_eV_per_atom": -1.384, "structure_is_from": "the Materials Project"}], "energy_above_that_mixture_meV_per_atom": 327}, "measured": ["Measured at 173 K: a = 3.735 Å, b = 10.508 Å, c = 12.512 Å and β = 96.37° (Bhuwalka et al., Organic & biomolecular chemistry, 2015; COD 7154635). The relaxed volume is 4.8% smaller. In the measured cell, the relaxed fractional coordinates put every atom but H within 0.08 Å of its measured place, and every H within 0.21 Å. A measured place of H is often rough, above all where it was found with X-rays, which hardly see H and put it too near the atom that it is bonded to.", "Measured: volume 12.20 Å³/atom (173 K, diffraction)."], "notes_on_the_results": {"notes": ["DFT reaches this structure both by itself and after a learned potential has taken the relaxation's first steps. No distortion of lower symmetry was looked for, except any that an order of spins or orbitals brings, so the crystal may be unstable against one.", "The strongest bonds, judged by their lengths, form separate C₁₁H₄O₃S₂ groups, and the shortest contact between those is H–O at 2.25 Å. Between atoms other than H it is O–S at 2.82 Å.", "No moments survive from a start with parallel spins.", "The band gap is direct, at the zone-boundary point k = (0, 0, 0.5). Here k is in the reciprocal axes of the conventional cell.", "In our tests on crystals of molecules, so narrow a gap in r²SCAN+rVV10 was typically 25 to 40% narrower than HSE06's, which may itself be too narrow."]}, "run_times": {"relaxation_and_ground_state": ["The learned potential PET-MAD, first guess at the structure, which DFT may not use (40 atoms): 24 s on 4 vCPUs (Intel Xeon).", "r²SCAN+rVV10 single point, 2 runs (40 atoms, spin-polarised): 13 s (20 k-points) and 14 s (24 k-points) on 16 vCPUs (AMD EPYC).", "r²SCAN+rVV10 relaxation, 5 runs (40 atoms): from 12 s (24 k-points, 2 steps) to 31 s (20 k-points, 13 steps) on 16 vCPUs (AMD EPYC), summing to 93 s.", "r²SCAN+rVV10 single point with band energies, 3 runs (40 atoms, 24 k-points): from 11 s (bands at 17 k-points) to 32 s (bands at 81 k-points) on 16 vCPUs (AMD EPYC), summing to 54 s.", "Together these used 48 vCPU-minutes."]}}